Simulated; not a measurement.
{"step": "CH2NH* → CH2N* + H*", "face": "TiN(100)", "about": "Part of a network of reactions for the thermal atomic layer deposition of TiN on itself. The slab was cut from the crystal at rev-vdW-DF2's lattice (a = 4.230 Å), and is 6.4 Å thick, with its lowest 50% of atoms held and N and Ti outermost. In rev-vdW-DF2 it had the lowest surface energy of 6 endings with the film's own formula, of 6 low-index faces that aren't polar, each in its smallest cell. In rev-vdW-DF2's tests of this slab with Cl, CO and an adatom, a finer k-mesh than the energies' moved an energy of adsorption by up to 0.03 eV (1.4%), a wider cell (where the site was the same) by 0.010 eV (0.5%), and more held layers by 0.12 eV (6.2%), where the percentages are of those energies' mean size. Its low work function can bring the program's warning of density in the vacuum, but 7.5 Å more vacuum moved the energies of NH₃, NH₂ and Br by under 0.001 eV (0.1% of their binding). Vibrations are taken on a rigid slab, so by the reduced mass the stretch of a bond to one of its N, other than H's, can be a quarter or more too low.", "method": "Plane-wave PAW DFT in our DFT code. rev-vdW-DF2 made the structures and vibrations, from starts that learned potentials proposed, and r²SCAN+rVV10, optB88-vdW and RPBE are single points on those structures. optB88-vdW is close kin to rev-vdW-DF2, so their agreement shows little, and RPBE has no dispersion, so it binds large fragments too weakly. A star marks what is adsorbed. Each fragment is alone in its cell on a clean face, where a film that grows is crowded and rough. Energies are electronic, with no zero-point energy unless they say so. The slab is Ti48N48, with its lowest 48 atoms held, in a cell of 1.07 nm² by 22.5 Å, with a dipole correction. Its k-mesh is 2×2 shifted for structures and 3×3 for energies, which are extrapolated from a Gaussian smearing of 0.2 eV. Each energy had a search for lower electronic states. rev-vdW-DF2's also tested for a magnet, and the other methods have spin only where it found one. Wavenumbers are with the slab held still, so by the reduced mass the stretch of a bond to one of its atoms is too low, by up to about half where that atom is much the lighter. Reactants and products are each at their lowest found, and apart, from runs that aren't among those timed here. Free molecules and solids were relaxed in rev-vdW-DF2 too, in cells and meshes of their own, and each method has one cutoff for them and the slab. Atoms count as bonded within 1.22 times the sum of their covalent radii plus 0.1 Å, and hollows of different stacking aren't told apart.", "search": "The learned potential PET-MAD began 18 scans and 40 guesses with the bonds half made, and refined the lowest, which it also tried at 24 other places. Another learned potential climbed from 32 copies of the lowest tops. DFT tried 1 of the lowest paths, and a lower one may exist. Moves between sites and conformers are taken to be faster than the step. One calculator jumped between all these structures, which is the likely cause of any warning on its trajectory's energy.", "known_errors": ["Against 15 barriers of small molecules on Ru, Rh, Ir and NiAl, derived from measurements (three are those of functionals that match molecular beams, one of them RPBE), the mean absolute error was 0.41 eV (46% of the mean size) in rev-vdW-DF2, 0.50 (55%) in r²SCAN+rVV10, 0.35 (39%) in optB88-vdW and 0.16 (18%) in RPBE. On average rev-vdW-DF2 put the 7 from the gas 0.56 eV (77%) too low, the 5 splittings on the surface 0.29 eV (31%) too low and the 3 recombinations 0.28 eV (22%) too high. In rev-vdW-DF2, 29 differences between them of over 0.2 eV (0.87 on average) were 58% off, and 86% had the right sign. So rev-vdW-DF2 missed our pass mark (0.2 eV and 25%, with differences under 50% off and 85% right in sign). RPBE met it. Trends between faces are barely tested. No measured case had a halogen, a precursor or a large ligand, or was on Mo or a silicide.", "A random 162 steps were searched again on PET-MAD alone, about three times as hard and from another seed. In rev-vdW-DF2 its top was over 0.1 eV lower (about 14% of a typical barrier) in 24, and that much higher in 11. Only 10 of the lower ones were converged saddles that lead to the products, and those were at most 0.5 eV lower.", "As a test of the program alone, VASP made r²SCAN+rVV10 single points on the same structures for 1099 steps of smaller fragments without spin. Its barriers differed from our DFT code's by a mean 0.004 eV (0.6% of their mean size), and by at most 0.03."], "outcome": "The top is a saddle that was converged on DFT's forces, with a negative curvature along its mode. DFT relaxations from its two sides gave the structures before and after it. Those could stop at 0.05 eV/Å, so either may be a shelf and no true minimum.", "top_above_the_reactants_eV": {"rev-vdW-DF2": 1.14, "r²SCAN+rVV10": 1.14, "optB88-vdW": 1.18, "RPBE": 1.13, "range": "0.05 eV, 4% of their mean size (0.04 eV without RPBE)"}, "top_above_the_free_molecule_eV": {"rev-vdW-DF2": 0.1, "r²SCAN+rVV10": 0.0, "optB88-vdW": 0.08, "RPBE": 0.66, "range": "0.66 eV, 314% of their mean size (0.10 eV without RPBE)", "signs": "too near zero to tell"}, "reaction_energy_eV": {"rev-vdW-DF2": 0.72, "r²SCAN+rVV10": 0.51, "optB88-vdW": 0.59, "RPBE": 0.61, "range": "0.21 eV, 35% of their mean size (0.21 eV without RPBE)", "signs": "agree"}, "rates": {"about": "By transition-state theory, at kT/h over the highest in free energy of the top and the two sides, with no tunnelling, diffusion or count of equivalent paths. Where two fragments meet, a constant is per site, and is to be multiplied by both coverages. The adsorbate's atoms vibrate harmonically on a rigid slab, with imaginary modes and those under 50 cm⁻¹ raised to that, which understates the entropy of what is loosely bound.", "°C": [200, 300, 400], "forward": {"rev-vdW-DF2_zero_point_change_to_the_top_eV": -0.19, "rev-vdW-DF2_prefactor_over_the_top_at_300_°C_per_s": "5.1e+12", "log10_rate_constant_per_s": {"rev-vdW-DF2": [2.5, 4.3, 5.6], "r²SCAN+rVV10": [2.5, 4.3, 5.6], "optB88-vdW": [2.1, 4.0, 5.4], "RPBE": [2.6, 4.4, 5.7], "range": [0.5, 0.4, 0.3], "range_without_RPBE": [0.4, 0.3, 0.2]}}, "backward": {"rev-vdW-DF2_zero_point_change_to_the_top_eV": 0.02, "rev-vdW-DF2_prefactor_over_the_top_at_300_°C_per_s": "2.9e+12", "log10_rate_constant_per_s": {"rev-vdW-DF2": [7.7, 8.6, 9.1], "r²SCAN+rVV10": [5.5, 6.7, 7.6], "optB88-vdW": [6.0, 7.2, 7.9], "RPBE": [6.6, 7.7, 8.4], "range": [2.2, 1.9, 1.5], "range_without_RPBE": [2.2, 1.9, 1.5]}}, "from_the_gas": {"about": "Of an ideal gas that is trapped at every collision, and then either leaves or takes this step, on 15 sites a nm².", "collisions_per_site_and_s_at_10_Pa": [15000.0, 14000.0, 13000.0], "log10_chance_per_collision": {"rev-vdW-DF2": [-3.5, -3.4, -3.3], "r²SCAN+rVV10": [-2.5, -2.6, -2.6], "optB88-vdW": [-3.3, -3.3, -3.2], "RPBE": [-9.5, -8.3, -7.5], "range": [7.0, 5.7, 4.9], "range_without_RPBE": [1.0, 0.8, 0.7]}}}, "in_rev-vdW-DF2": {"apart": {"CH2NH*": "N to 1 Ti", "CH2N*": "N to 1 Ti", "H*": "H to 1 Ti"}, "along_the_path": {"before": {"eV_against_the_top_on_the_structures_mesh": -1.15, "parting_N4–H5_Å": 1.03, "bonded": "N to 1 Ti"}, "top": {"eV_against_the_top_on_the_structures_mesh": 0.0, "parting_N4–H5_Å": 1.45, "bonded": "N to 1 Ti; H to 1 N"}, "after": {"eV_against_the_top_on_the_structures_mesh": -0.14, "parting_N4–H5_Å": 2.09, "bonded": "N to 1 Ti; H to 1 N"}}, "at_the_top": {"bonds_to_the_slab_Å": {"N4–Ti(s)": [2.08], "H5–N(s)": [1.21]}, "own_bonds_Å": {"C1–H2": 1.11, "C1–H3": 1.11, "C1–N4": 1.26}, "bader_charge_e": -0.18, "bader_charges_e": {"C1": 0.71, "H2": -0.0, "H3": -0.0, "N4": -1.33, "H5": 0.45}, "work_function_eV": {"clean": 3.17, "with_it": 3.21}, "d_band_centre_of_the_bonded_atoms_when_clean_eV": 0.79, "largest_move_of_a_slab_atom_Å": 0.2, "wavenumbers_cm-1": "965i 63 120 188 264 354 401 1005 1083 1142 1372 1453 1655 2830 2872", "structure_Å": "C1 0.00 0.00 3.21; H2 0.21 -1.03 3.58; H3 -0.15 0.76 4.00; N4 -0.06 0.28 1.98; H5 -0.29 1.45 1.16; Ti(s) 0.06 -0.34 -0.01; N(s) -0.39 1.93 0.06"}}, "notes": ["No barrier was sought between the gas and its adsorbed state."], "run_times": ["a search for a fragment's poses with the learned potential PET-MAD (101 atoms): 174 s on 16 vCPUs (AMD EPYC).", "a search for a step's saddles with the learned potential PET-MAD (101 atoms): 787 s on 16 vCPUs (AMD EPYC).", "rev-vdW-DF2 search for a saddle and its ends in our DFT code, with the learned potential PET-MAD choosing the steps (101 atoms): 854 s on 16 vCPUs (Intel Xeon).", "rev-vdW-DF2 relaxation of a slab in our DFT code (96 atoms): 72 s on 16 vCPUs (Intel Xeon).", "rev-vdW-DF2 single point on a slab in our DFT code, with a search for lower electronic states, 3 runs (96 to 101 atoms): 50 to 758 s each on 16 vCPUs (AMD EPYC, Intel Xeon).", "r²SCAN+rVV10 single point on a slab in our DFT code, with a search for lower electronic states, 2 runs (96 to 101 atoms): 131 to 222 s each on 16 vCPUs (AMD EPYC, Intel Xeon).", "optB88-vdW single point on a slab in our DFT code, with a search for lower electronic states, 2 runs (96 to 101 atoms): 52 to 105 s each on 16 vCPUs (AMD EPYC, Intel Xeon).", "RPBE single point on a slab in our DFT code, with a search for lower electronic states, 2 runs (96 to 101 atoms): 40 to 47 s each on 16 vCPUs (Intel Xeon).", "searches for saddles and their ends with a learned potential, and not DFT (101 atoms): 15 s on one shared H100.", "rev-vdW-DF2 force constants of an adsorbate by finite differences in our DFT code (101 atoms): 662 s on 16 vCPUs (Intel Xeon)."]}